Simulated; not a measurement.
{"formula": "Ba3FeSbO7", "space_group": "I4mm", "property": "orbital make-up of the electronic states", "method": {"name": "r²SCAN+U (U = 2.5 eV on Fe), with Löwdin's projections of the states", "program": "our DFT code", "known_error": "In our tests on eleven compounds of Cr to Ni, VASP's U, which acts on other orbitals than our DFT code's, gave the d states 1 to 9 points more of the valence edge, in one made the lowest empty state another band's, and moved the d states' centre up by up to 0.4 eV and the anion's p down by up to 0.6 in the five where those were compared, while another choice of orbitals often changes a share by 10 to 60% of itself."}, "notes": ["Our DFT code projects the states on free atoms' orbitals, made orthogonal by Löwdin's method, and our own script averages over energy, so counts and shares are approximate.", "A shell's centre is the mean energy of the middle 80% of its filled states, over all its element's atoms, and its marks are the means around their 10% and 90% points. Its count includes its share of the bonds, so a formally empty shell has one too.", "What a shell has below the lowest energy that is counted, as in the 2s bands of N, O and F, is left out, so its count can be short.", "Energies are from the valence-band top, and states are counted down to −12 eV, or −17 for Ba 5p and Sb 5s. A shell may have gaps between its marks, so its centre is a mean and needn't be a level. Weight in a distant band can pull a mark far out, and the centre too.", "The U lowers the filled states of the shell that it acts on and raises the empty ones, so these figures depend on its size.", "The shares of the highest filled and the lowest empty state are means over any states that are degenerate with them. Those within 0.3 eV can differ, since a flatter band nearby can outweigh that state.", "The rest of the states lies in shells that aren't named, such as most elements' outer s, or in no orbital, as between the atoms. Most metals' empty p shells aren't projected on, so their neighbours' counts and shares take in part of that weight.", "The empty d shell of Ba is projected on for the shares, and not for the counts.", "The d shell of Ba is wide enough to take in part of the neighbours' states, so its weight in the filled states can be too high.", "These states are calculated without spin–orbit coupling, which would split Ba 5p and Sb 5p.", "The remaining notes are on the crystal's structure and ground state.", "In our tests on oxides, the gap in r²SCAN with a U missed measured ones by 0.5 eV on average, and was about as often too wide as too narrow.", "r²SCAN+U can choose the wrong magnetic order, or give one to a crystal that really has none."], "values": {"filled_shells": {"Ba 5p": {"electrons_per_atom": 5.9, "centre_eV": -11.27, "lower_mark_eV": -11.8, "upper_mark_eV": -10.0}, "Fe 3d": {"electrons_per_atom": 5.7, "centre_eV": -5.43, "lower_mark_eV": -6.3, "upper_mark_eV": -1.5}, "Sb 5s": {"electrons_per_atom": 0.7, "centre_eV": -9.06, "lower_mark_eV": -10.7, "upper_mark_eV": -5.1}, "Sb 5p": {"electrons_per_atom": 1.1, "centre_eV": -5.87, "lower_mark_eV": -8.9, "upper_mark_eV": -3.5}, "O 2p": {"electrons_per_atom": 5.2, "centre_eV": -2.62, "lower_mark_eV": -5.8, "upper_mark_eV": -1.1}}, "shares_within_0.3_eV_of_the_valence_band_top_percent": {"O 2p": 79, "Fe 3d": 17, "Ba 5d": 1, "the rest": 3}, "shares_within_0.3_eV_of_the_conduction_band_bottom_percent": {"O 2p": 39, "Sb 5s": 34, "Ba 5d": 3, "Fe 3d": 1, "Sb 5p": 1, "the rest": 22}, "shares_of_the_highest_filled_state_percent": {"O 2p": 81, "Fe 3d": 17, "the rest": 3}, "shares_of_the_lowest_empty_state_percent": {"O 2p": 37, "Sb 5s": 33, "Ba 5d": 2, "Fe 3d": 1, "the rest": 27}}, "structure": {"cell": {"a": 4.035, "c": 22.275}, "sites": [["Ba", "2a", 0, 0, 0], ["Ba", "2a", 0, 0, 0.1688], ["Ba", "2a", 0, 0, 0.37], ["Fe", "2a", 0, 0, 0.574], ["Sb", "2a", 0, 0, 0.777], ["O", "2a", 0, 0, 0.486], ["O", "2a", 0, 0, 0.6914], ["O", "2a", 0, 0, 0.8661], ["O", "4b", 0, 0.5, 0.0839], ["O", "4b", 0, 0.5, 0.2811]], "relaxed_in": "r²SCAN+U (U = 2.5 eV on Fe)", "starting_structure": "a calculated one, made by putting other elements into a structure from the Materials Project or the Crystallography Open Database and relaxing it with the learned potential PET-OMat"}, "ground_state": {"method": "r²SCAN+U", "program": "our DFT code", "energy_above_hull_meV_per_atom": 2, "magnetic_order": "antiferromagnetic"}, "notes_on_the_results": {"notes": ["The highest energy at which Ba 5p holds most of the states is −10.71 eV, with no empty range between that and the next filled states."]}, "run_times": {"this_property": ["Our DFT code, r²SCAN+U single point with density of states, 2 runs (24 atoms, 5×5×5 k-mesh, 10×10×10 k-mesh for the density of states, spin-polarised): 4.6 to 5.6 min each on 16 vCPUs (AMD EPYC).", "Of these, the runs added for the analysis of the shells (methods run: r²SCAN+U) used 90 vCPU-minutes.", "Of these, the runs added for the analysis of the band edges (methods run: r²SCAN+U) used 74 vCPU-minutes.", "A calculation may also rest on runs that weren't added for it."]}}